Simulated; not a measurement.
{"formula": "EuNiIn2", "space_group": "Cmcm", "property": "Bader charges", "method": {"name": "r²SCAN, with Bader's analysis of the density", "program": "our DFT code", "known_error": "In our tests on over 100 crystals, our DFT code's and VASP's mean charges of an element differed by 0.01 e in the median, and by about 0.3 e at most, in perchlorates, where our DFT code's match a calculation with all the electrons."}, "notes": ["A Bader charge is not an oxidation state: in a salt it's usually smaller, and in an alloy it also counts how the atoms share the space.", "Our own script averages the atoms' charges, and gives any maximum of the density on a bond between two like atoms of a non-metal or metalloid to those atoms.", "Electrons between the atoms, as in an electride, count as an atom's unless the density has a maximum there.", "The remaining notes are on the crystal's structure and ground state.", "r²SCAN puts Eu's filled 4f levels too high, which narrows the gap of a compound of divalent Eu or closes it, and its volume can be 5% too small.", "r²SCAN can choose the wrong magnetic order in a metal."], "caution": "The crystal's structure or ground state is in some doubt; see the notes after the results.", "values": {"mean_charges_e": {"Eu": 1.23, "Ni": -0.75, "In": -0.24}, "mean_basin_volumes_Å3": {"Eu": 20.8, "Ni": 18.0, "In": 24.8}}, "structure": {"cell": {"a": 4.37, "b": 10.64, "c": 7.615}, "sites": [["Eu", "4c", 0, 0.0573, 0.25], ["Ni", "4c", 0, 0.7808, 0.25], ["In", "8f", 0, 0.3457, 0.0529]], "relaxed_in": "r²SCAN", "starting_structure": "a measured one from the Crystallography Open Database"}, "ground_state": {"method": "r²SCAN", "program": "our DFT code", "energy_above_hull_meV_per_atom": 30, "magnetic_order": "ferromagnetic"}, "notes_on_the_results": {"notes": ["The remaining notes are on the crystal's structure and ground state.", "Learned potentials relaxed some other structures of this formula and put them higher, and DFT didn't calculate them, so one may still be lower."]}, "run_times": {"this_property": ["Our DFT code, r²SCAN single point with Bader charges (8 atoms, 768 k-points, spin-polarised): 61 s on 16 vCPUs (AMD EPYC)."]}}